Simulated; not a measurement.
{"formula": "LaTa3O9", "space_group": "C2/m", "property": "point defect", "of": {"defect": "La on Ta's site", "site": ["Ta", "4i", 0.2473, 0, 0.734]}, "method": {"name": "DD-RSH-CAM supercell at one k-point, with the atoms held where r²SCAN left them after a search in PBEsol, and corrected for its size", "program": "VASP 6.6.1, with our DFT code for the band gap and the permittivities, and pydefect 0.10.1 for the correction"}, "notes": ["Where La has a partly filled d or f shell, its levels are less sure, since its structures and spins come from semilocal functionals, and a hybrid too can misplace such a shell.", "Only the nearest neighbours are listed, so longer bonds may be left out.", "The remaining notes are on the crystal's structure and ground state.", "The gap in r²SCAN is typically 20 to 30% too narrow, by our tests."], "caution": "Some of these results are doubtful; see the notes after them.", "values": {"host_band_gap_eV": 4.93, "stable_charges": null, "transition_levels": [{"charges": "+1/-1", "above_valence_band_eV": null, "below_conduction_band_eV": null}, {"charges": "-1/-2", "above_valence_band_eV": 1.78, "below_conduction_band_eV": 3.15}]}, "structure": {"cell": {"a": 16.651, "b": 5.541, "c": 9.689, "beta": 125.02}, "sites": [["La", "4i", 0.1681, 0, 0.0008], ["Ta", "4i", 0.0846, 0, 0.2518], ["Ta", "4i", 0.2473, 0, 0.734], ["Ta", "4i", 0.424, 0, 0.26], ["O", "2a", 0, 0, 0], ["O", "2d", 0, 0.5, 0.5], ["O", "4i", 0.1656, 0, 0.4963], ["O", "4i", 0.3248, 0, 0.0004], ["O", "8j", 0.0091, 0.2406, 0.7673], ["O", "8j", 0.165, 0.2412, 0.233], ["O", "8j", 0.1734, 0.2495, 0.7703]], "relaxed_in": "r²SCAN", "starting_structure": "a calculated one from the Materials Project"}, "ground_state": {"method": "r²SCAN", "program": "our DFT code", "energy_above_hull_meV_per_atom": 16, "magnetic_order": "none"}, "notes_on_the_results": {"notes": ["Charges from +2 to −2 were calculated, in a supercell of 78 atoms whose images lie 9.7 Å apart. There, at one mean-value k-point, away from Γ, VASP relaxed 18 defect structures with PBEsol, and then, with r²SCAN, the best at each charge that the defect held. A relaxation stops, often at its first step in the second functional, once it is predicted to gain under 4 meV more in the first or 8 meV in the second, and that gain is counted. One that runs out of steps may have up to 50 meV left. The size correction (after Kumagai and Oba) uses a static permittivity of 58 to 131 by axis. Of three sites it is on the one that is lowest at a charge of −2, by 0.14 and 0.20 eV in PBEsol. Its other charges were started only there, and on another site its levels may differ.", "VASP then ran DD-RSH-CAM on four of the defect's structures and on the perfect cell, with the atoms held. Those are the states that were stable in r²SCAN or might become so, with any other spin that lay lowest in PBEsol but that neither of the two could hold, and the hybrid hasn't tested any other charge. The valence-band top is the perfect cell's highest level, moved by r²SCAN's step from its k-point to the true top, and the gap of 4.9 eV is DD-RSH-CAM's by our DFT code. These values leave out spin–orbit coupling, which narrows the ground state's gap by 0.05 eV. DD-RSH-CAM's share of exact exchange falls from 100% at short range to 21% at long range, which is the inverse of the crystal's electronic permittivity, and is half way between at 0.4 Å. Where a band edge is made of d levels whose shell isn't full, DD-RSH-CAM's gap can be far too wide: by 1 to 3 eV in the monoxides from MnO to NiO (Liu et al., 2020, J. Phys.: Condens. Matter 32, 015502). In our tests it is 0.7 eV too wide in TiO₂, whose shell is empty, and in LiCoO₂, whose cobalt has no moment, it is 6.5 eV where HSE06 gives 4.2.", "The study in r²SCAN has these doubts. The closed shell at a charge of 0 came out unstable beside a stable open one, from whose structure it wasn't started. So a lower form or spin of it may have been missed, and its energy and levels aren't settled. The hybrid ran only on its structures, so a level beside a charge of 0 isn't settled here either.", "As the Fermi level rises through the gap, the defect's charge seems to go from +1 to −1, then −2. (+1/−1) isn't settled, and came out 1.58 eV above the valence-band top and 3.36 eV below the conduction-band bottom. It takes more than one electron at once (negative U), and there the charge 0 lies 1.08 eV higher. (−1/−2) lies 1.78 eV above the valence-band top and 3.15 eV below the conduction-band bottom.", "Counting from the valence-band top, the study from r²SCAN's energies, in HSE06's gap of 3.8 eV, has (+1/−2) at 0.94 eV. That puts (+1/−2) 2.85 eV below HSE06's conduction-band bottom. Not all of that study's levels are settled.", "At a charge of −2, it has 6 O at 2.20 to 2.47 Å, where Ta had 6 O at 1.89 to 2.12 Å, and lies 0.3 Å off the site. At a charge of −1, with one unpaired electron and 69% of the atoms' spin on one O, it has 6 O at 2.19 to 2.47 Å, where Ta had 6 O at 1.89 to 2.12 Å, and lies 0.3 Å off the site. At a charge of +1, with one unpaired electron and 67% of the atoms' spin on one O, it has 5 O at 2.20 to 2.51 Å, where Ta had 6 O at 1.89 to 2.12 Å (of which 1 O is now 3.15 Å away), and lies 1.0 Å off the site, and one O atom has moved 1.9 Å off its site, and two O have formed a bond of 1.36 Å.", "At a charge of +1, DD-RSH-CAM leaves a force of 2.1 eV/Å, net of any in the perfect cell, on an atom, so that state might gain up to some tenths of an eV by relaxing.", "The remaining notes are on the crystal's structure and ground state.", "The crystal lies 16 meV per atom above another structure of this formula, one built by analogy with a form of PrTa₃O₉, in space group P2_1/m.", "Another structure of this formula, a measured one (COD 1540895) in space group Pnma, lies 12 meV per atom below the crystal."], "on_the_method": {"known_error": "This sort of defect wasn't checked systematically, but donors' levels deeper than 0.1 eV were 0.4 eV from measured ones on average, and anion vacancies' 0.2 eV."}}, "run_times": {"this_property": ["Our DFT code, r²SCAN DFPT permittivity and Born charges with their ground state (26 atoms, 36 k-points, further k-points of its own for the field's response): 63 s on 16 vCPUs (AMD EPYC).", "Our DFT code, RPA@r²SCAN dielectric matrix at one q-point with its ground state (26 atoms, 3 k-points, 1,527 empty bands, 150 eV screening cutoff): 52 s on 16 vCPUs (AMD EPYC).", "Our DFT code, DD-RSH-CAM single point (26 atoms, 36 k-points): 3.9 min on 16 vCPUs (AMD EPYC).", "Our DFT code, DD-RSH-CAM's screened stand-in single point with band energies (26 atoms, 36 k-points, bands at 4 k-points): 5.2 min on 16 vCPUs (AMD EPYC).", "Our DFT code, r²SCAN single point (26 atoms, 36 k-points): 16 s on 4 vCPUs (AMD EPYC).", "Our DFT code, HSE06 single point with band energies (26 atoms, 36 k-points, bands at 4 k-points): 4.8 min on 16 vCPUs (AMD EPYC).", "Our DFT code, r²SCAN single point with band energies (26 atoms, 72 k-points, bands at 4 k-points): 10 s on 16 vCPUs (AMD EPYC).", "Our DFT code, r²SCAN DFPT Γ-point phonons, permittivity and Born charges with their ground state (26 atoms, 36 k-points, further k-points of its own for the field's response): 1.9 min on 16 vCPUs (AMD EPYC).", "Our DFT code, r²SCAN DFPT Γ-point phonons with their ground state (26 atoms, 108 k-points): 2.4 min on 16 vCPUs (AMD EPYC).", "pydefect, finite-size charge corrections, 30 runs: 2 to 5 s each on 4 vCPUs, summing to 74 s.", "Its runs, timed or not, include those on the perfect crystal, and the semilocal search for the defect's structures."]}}